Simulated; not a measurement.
{"formula": "MgNi2In", "space_group": "P4/mmm", "property": "orbital make-up of the electronic states", "method": {"name": "r²SCAN, with Löwdin's projections of the states", "program": "our DFT code", "known_error": "In our tests on 61 crystals, our DFT code and VASP agreed within 0.05 eV on a centre and 1 point on a share nine times in ten, but another choice of orbitals often changes a share by 10 to 60% of itself, and typically moves a centre by 0.1 eV, or by 0.3 for an early metal's d and 0.7 for a metal's p."}, "notes": ["Our DFT code projects the states on free atoms' orbitals, made orthogonal by Löwdin's method, and our own script averages over energy, so counts and shares are approximate.", "A shell's centre is the mean energy of the middle 80% of its filled states, over all its element's atoms, and its marks are the means around their 10% and 90% points. Its count includes its share of the bonds, so a formally empty shell has one too.", "Energies are from the Fermi level, and states are counted down to −12 eV, or −17 for In 5s and In 5p. A shell may have gaps between its marks, so its centre is a mean and needn't be a level. Weight in a distant band can pull a mark far out, and the centre too.", "Densities of states are of both spins, and are converged to about 5%, except beside narrow peaks and in dips. Those at the Fermi level are averaged over about 0.1 eV, so beside a steep edge they take in its tail.", "The rest of the states lies in shells that aren't named, such as most elements' outer s, or in no orbital, as between the atoms. Most metals' empty p shells aren't projected on, so their neighbours' counts and shares take in part of that weight.", "These states are calculated without spin–orbit coupling, which would split In 5p."], "caution": "The crystal's structure or ground state is in some doubt; see the notes after the results.", "structure": {"cell": {"a": 4.239, "c": 3.199}, "sites": [["Mg", "1a", 0, 0, 0], ["Ni", "2e", 0, 0.5, 0.5], ["In", "1c", 0.5, 0.5, 0]], "relaxed_in": "r²SCAN", "starting_structure": "a calculated one from the Open Quantum Materials Database"}, "values": {"filled_shells": {"Ni 3d": {"electrons_per_atom": 9.0, "centre_eV": -1.7, "lower_mark_eV": -2.8, "upper_mark_eV": -0.9}, "In 5s": {"electrons_per_atom": 1.3, "centre_eV": -6.6, "lower_mark_eV": -9.0, "upper_mark_eV": -3.3}, "In 5p": {"electrons_per_atom": 2.8, "centre_eV": -3.64, "lower_mark_eV": -6.9, "upper_mark_eV": -1.1}}, "states_at_the_fermi_level_per_eV_per_atom": 0.58, "mean_states_per_eV_per_atom_in_ranges_from_the_fermi_level": {"−1.5 to 0 eV": 1.48, "−0.3 to 0 eV": 0.72, "0 to 0.3 eV": 0.48, "0 to 1.5 eV": 0.33}, "shares_at_the_fermi_level_percent": {"Ni 3d": 63, "In 5p": 17, "In 5s": 3, "the rest": 17}, "states_at_the_fermi_level_per_eV_per_atom_of_its_element": {"Ni 3d": 0.73, "In 5s": 0.07, "In 5p": 0.39}}, "ground_state": {"method": "r²SCAN", "program": "our DFT code", "energy_above_hull_meV_per_atom": 39, "magnetic_order": "none", "kind_of_order_is_decided_in_this_method": false}, "notes_on_the_results": {"notes": ["Within 1.5 eV of the Fermi level the density of states, per eV and atom and averaged over about 0.1 eV, is highest (4.26) at −1.40 eV. It stays above half of that from −1.83 to −1.12 eV, which reaches beyond those 1.5 eV. Within 1.5 eV of the Fermi level it is lowest (0.21) at the upper end of that range.", "The remaining notes are on the crystal's structure and ground state.", "Another structure of this formula, one from the Materials Project in space group Fm-3m, lies 24 meV per atom below the crystal.", "The magnetic order is undecided, since the lowest states are too close to rank with confidence."]}, "run_times": {"this_property": ["Our DFT code, r²SCAN single point with density of states (4 atoms, 891 k-points, 5,376-point k-mesh for the density of states): 34 s on 4 vCPUs (Intel Xeon)."]}}